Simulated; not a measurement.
{"material": "Hf0.5Zr0.5O2 with Ba on 3.12% of the cation sites and compensating vacancies on 1.56% of the O sites, as a (001) film at -2% biaxial strain", "wanted": "its permittivity, stiffness and piezoelectric constants", "series": ["Hf0.5Zr0.5O2 with 1 X on cation sites and 1 anion vacancy, in a cell of 32 formula units, as a (001) film at -2% strain: the element X changes", "Hf0.5Zr0.5O2 with 1 Ba on cation sites and 1 anion vacancy, in a cell of 32 formula units, as a (001) film: the strain changes", "Fluorite oxides with 1 Ba on cation sites and 1 anion vacancy, in a cell of 32 formula units, as a (001) film at -2% strain: the host changes", "Hf0.5Zr0.5O2 with n Ba on cation sites and n anion vacancies, in a cell of 32 formula units, as a (001) film at -2% strain: the number n changes"], "method": "Plane-wave PAW DFT in our DFT code, at 0 K, in a neutral periodic cell of 32 formula units, Zr16Hf15BaO63, with a smooth cutoff centred at 570 eV (510 in HSE06). Structures were searched with the learned potential PET-MAD, and relaxed on the forces of r²SCAN+rVV10. The cations are in one fixed quasi-random arrangement. Vacancies and guest anions are on the lowest sites that a search of each stress-free phase found. The search for the tetragonal phase leans against forms in which Hf and Zr lose their eighth bond, so such a form can lie lower. The film is a bulk cell with no surfaces, whose plane is held at this strain from the same composition's stress-free polar phase (positive is tensile). It can stretch and shear out of that plane. The other phases are clamped to that plane, each in the lowest of the orientations that fit it best. One that wasn't found may last in an orientation that fits less well. Values in r²SCAN, PBEsol and LDA are each relaxed again in that functional, on its own lattice. Gaps are between the last filled and the first empty level on four k-points that include Γ, after a search for lower electronic states, and HSE06's are on the r²SCAN+rVV10 structures. Optical permittivities and Born charges are by perturbation theory, on k-points that our DFT code refines. The ions' harmonic response, the stiffness and the Berry phases are by finite differences on the k-point (¼, ¼, ¼).", "definitions": "Permittivities are relative and at fixed strain, stiffnesses are at fixed field, and piezoelectric constants are the proper ones. All are those of one domain, with no part from moving walls, hopping defects or a change of phase. Axes 1, 2 and 3 are x, y and z, which lie along or near each cell's a, b and c. In the polar phase a is the long axis, and c points along the polarisation as counted from the fluorite structure. The tetragonal phase has a cell like the fluorite's, and its fourfold axis is that of its largest shift, which is usually a. d33f is along the normal of the film, with the plane across it clamped. A mean is a third of the trace. Stiffnesses are the slopes of the stress in the strained state, and C13 is that of σ3. The effective polar frequency is that at which one vibration with all the Born charges' strength would give the ions' part of the permittivity. The shifts are means along axis 3, for a field or a strain along it, and linearity is tested only there. Coordinations are Hoppe's effective ones.", "known_errors": ["Mean errors of r²SCAN+rVV10 against measurements at room temperature, with marks that were set beforehand: monoclinic and polar fluorites' static permittivity, 17% on 4 values (mark 25%); bulk yttria-stabilised zirconia's static permittivity, 21% on 4 values (mark 20%) and 44% on 1 change with doping, which misses; doped tetragonal and cubic films' static permittivity, 41% on 6 values (mark 25%), which misses; yttria-stabilised zirconia's optical permittivity, 9% on 1 value (mark 10%).", "For HfO2 and its alloys alone, the sizes were off by these amounts: static permittivity −31 to +145% (8 values).", "For ZrO2 and its alloys alone, the sizes were off by these amounts: static permittivity −11 to +27% (6 values); optical permittivity +9% (1 value).", "Laboratories differ by up to about half on these permittivities. Stiffnesses, piezoelectric constants, strained films and uncompensated vacancies weren't checked against measurements.", "Against denser k-meshes, in one or two doped cells, the semilocal permittivities, stiffnesses and e33 moved by 0.2% at most, and the shears' e by under 2%, but the one k-point splits tetragonal HfO2's two equal principal values by up to 6%.", "In 16 polar cells VASP, along our DFT code's patterns of shifts, differed on average by 2.9% in the ions' part of ε33, 3.7% in e33 and 0.6% in C33.", "In 3 doped hafnias, the standard deviation between two or three quasi-random arrangements was 0 to 2% in the monoclinic phase's mean static permittivity, 1 to 5% in the polar one's, 18 to 39% in the tetragonal one's and 7 to 43% in e33.", "In 5 doped zirconias, the standard deviation between two or three quasi-random arrangements was 0 to 1% in the monoclinic phase's mean static permittivity, 1 to 10% in the polar one's, 2 to 7% in the tetragonal one's and 3 to 32% in e33."], "doubts": ["Some of these results are doubtful; see the notes after them."], "phases": {"polar orthorhombic (Pca2₁)": {"mean_static_permittivity": {"r²SCAN+rVV10": 21.8, "r²SCAN": 22.3, "PBEsol": 23.0, "LDA": 21.9}, "static_permittivity_normal_to_the_film": {"r²SCAN+rVV10": 24.3, "r²SCAN": 24.7, "PBEsol": 25.1, "LDA": 24.1}, "static_permittivity_11_22_33": {"r²SCAN+rVV10": [19.1, 22.0, 24.3], "r²SCAN": [19.6, 22.6, 24.7], "PBEsol": [20.2, 23.7, 25.1], "LDA": [19.2, 22.5, 24.1]}, "mean_optical_permittivity": {"r²SCAN+rVV10": 4.89, "r²SCAN": 4.87, "PBEsol": 5.33, "LDA": 5.33}, "e33_C_per_m2": {"r²SCAN+rVV10": -0.98, "r²SCAN": -0.75, "PBEsol": -0.91, "LDA": -1.21}, "e31_C_per_m2": {"r²SCAN+rVV10": -0.86, "r²SCAN": -0.97, "PBEsol": -0.81, "LDA": -0.64}, "e32_C_per_m2": {"r²SCAN+rVV10": -1.85, "r²SCAN": -1.78, "PBEsol": -1.76, "LDA": -1.8}, "e15_C_per_m2": {"r²SCAN+rVV10": -0.06, "r²SCAN": -0.09, "PBEsol": -0.05, "LDA": 0.0}, "e24_C_per_m2": {"r²SCAN+rVV10": 0.73, "r²SCAN": 0.73, "PBEsol": 0.77, "LDA": 0.79}, "d33f_pm_per_V": {"r²SCAN+rVV10": -2.55, "r²SCAN": -1.94, "PBEsol": -2.43, "LDA": -3.14}, "C11_C22_C33_GPa": {"r²SCAN+rVV10": [436, 369, 391], "r²SCAN": [425, 371, 394], "PBEsol": [418, 355, 378], "LDA": [445, 368, 391]}, "C23_C13_C12_GPa": {"r²SCAN+rVV10": [136, 134, 186], "r²SCAN": [137, 129, 179], "PBEsol": [133, 133, 181], "LDA": [139, 146, 197]}, "C44_C55_C66_GPa": {"r²SCAN+rVV10": [94, 98, 137], "r²SCAN": [92, 93, 133], "PBEsol": [87, 91, 129], "LDA": [91, 98, 137]}, "gap_eV": {"r²SCAN+rVV10": 4.39, "r²SCAN": 4.4, "PBEsol": 3.85, "LDA": 3.84, "HSE06": 5.48}, "lattice_constants_A": {"r²SCAN+rVV10": [5.167, 4.942, 5.158], "r²SCAN": [5.183, 4.953, 5.173], "PBEsol": [5.157, 4.936, 5.154], "LDA": [5.113, 4.899, 5.113]}, "what_explains_them_in_r²SCAN+rVV10": {"angles_deg": [90.0, 90.3, 90.0], "volume_per_cation_site_A3": 32.93, "density_g_per_cm3": 8.325, "by_element": {"Ba": {"coordination": 6.9, "bond_A": 2.581, "bader_charge_e": 1.52, "mean_born_charge_e": 2.88, "shift_against_O_pm_per_MV_per_cm": 0.6, "shift_against_O_pm_per_percent_of_strain": -1.49}, "Hf": {"coordination": 6.7, "bond_A": 2.114, "bader_charge_e": 2.72, "mean_born_charge_e": 5.24, "shift_against_O_pm_per_MV_per_cm": 0.78, "shift_against_O_pm_per_percent_of_strain": -0.82}, "Zr": {"coordination": 6.6, "bond_A": 2.129, "bader_charge_e": 2.68, "mean_born_charge_e": 5.31, "shift_against_O_pm_per_MV_per_cm": 0.81, "shift_against_O_pm_per_percent_of_strain": -0.88}, "O": {"coordination": 3.3, "bond_A": 2.121, "bader_charge_e": -1.35, "mean_born_charge_e": -2.64}}, "mean_stress_in_the_plane_GPa": -9.3, "anions'_mean_polar_shift_A": 0.307, "vacancies'_and_guest_anions'_sites": [{"what": "anion vacancy", "bonded_sites": ["Ba", "Hf", "Zr"], "nearest_dopant_A": 2.0}], "effective_polar_frequency_per_cm": 320, "ions'_part_of_the_permittivity_33": {"linear": 19.5, "between fields of ±1 MV/cm": 19.5}, "with_the_ions_clamped": {"e33_C_per_m2": 0.63, "C33_GPa": 437}, "ions'_part_of_e33_C_per_m2": {"linear": -1.61, "between strains of ±0.5%": -1.61}}}, "tetragonal (P4₂/nmc)": {"orientation": "It has its fourfold axis along the film's normal.", "mean_static_permittivity": {"r²SCAN+rVV10": 30.6, "r²SCAN": 33.6, "PBEsol": 32.5, "LDA": 31.1}, "static_permittivity_normal_to_the_film": {"r²SCAN+rVV10": 25.8, "r²SCAN": 24.3, "PBEsol": 26.8, "LDA": 27.2}, "static_permittivity's_principal_values": {"r²SCAN+rVV10": [25.5, 29.9, 36.3], "r²SCAN": [24.3, 34.0, 42.7], "PBEsol": [26.5, 31.7, 39.3], "LDA": [25.9, 30.7, 36.5]}, "mean_optical_permittivity": {"r²SCAN+rVV10": 4.91, "r²SCAN": 4.87, "PBEsol": 5.35, "LDA": 5.37}, "gap_eV": {"r²SCAN+rVV10": 4.3, "r²SCAN": 4.33, "PBEsol": 3.78, "LDA": 3.76, "HSE06": 5.45}, "lattice_constants_A": {"r²SCAN+rVV10": [5.167, 4.942, 5.196], "r²SCAN": [5.183, 4.953, 5.232], "PBEsol": [5.157, 4.936, 5.187], "LDA": [5.113, 4.899, 5.129]}, "share_of_Hf_and_Zr_with_eight_bonds_of_those_that_vacancies_allow": {"r²SCAN+rVV10": 0.52, "r²SCAN": 0.52, "PBEsol": 0.52, "LDA": 0.66}, "what_explains_them_in_r²SCAN+rVV10": {"angles_deg": [89.7, 90.6, 90.0], "volume_per_cation_site_A3": 33.16, "density_g_per_cm3": 8.265, "by_element": {"Ba": {"coordination": 8.4, "bond_A": 2.609, "bader_charge_e": 1.54, "mean_born_charge_e": 2.82, "shift_against_O_pm_per_MV_per_cm": 0.44}, "Hf": {"coordination": 6.6, "bond_A": 2.119, "bader_charge_e": 2.72, "mean_born_charge_e": 5.26, "shift_against_O_pm_per_MV_per_cm": 0.79}, "Zr": {"coordination": 6.8, "bond_A": 2.148, "bader_charge_e": 2.69, "mean_born_charge_e": 5.4, "shift_against_O_pm_per_MV_per_cm": 0.8}, "O": {"coordination": 3.4, "bond_A": 2.137, "bader_charge_e": -1.36, "mean_born_charge_e": -2.67}}, "mean_stress_in_the_plane_GPa": -6.1, "anions'_mean_tetragonal_shift_along_a_b_c_A": [0.12, 0.01, 0.2], "vacancies'_and_guest_anions'_sites": [{"what": "anion vacancy", "bonded_sites": ["Ba", "Hf", "Hf", "Hf"], "nearest_dopant_A": 2.1}], "effective_polar_frequency_per_cm": 259, "ions'_part_of_the_permittivity_33": {"linear": 20.9, "between fields of ±1 MV/cm": 21.1}}}, "monoclinic (P2₁/c)": {"orientation": "It has its long axis (when stress-free) along the film's normal and its twofold axis in the film's plane.", "mean_static_permittivity": {"r²SCAN+rVV10": 18.0, "r²SCAN": 18.3, "PBEsol": 18.8, "LDA": 17.9}, "static_permittivity_normal_to_the_film": {"r²SCAN+rVV10": 15.8, "r²SCAN": 16.1, "PBEsol": 16.3, "LDA": 15.5}, "static_permittivity's_principal_values": {"r²SCAN+rVV10": [15.3, 19.1, 19.6], "r²SCAN": [15.5, 19.6, 19.9], "PBEsol": [15.9, 20.1, 20.6], "LDA": [15.2, 18.9, 19.7]}, "mean_optical_permittivity": {"r²SCAN+rVV10": 4.77, "r²SCAN": 4.73, "PBEsol": 5.17, "LDA": 5.18}, "gap_eV": {"r²SCAN+rVV10": 4.28, "r²SCAN": 4.3, "PBEsol": 3.73, "LDA": 3.71, "HSE06": 5.37}, "lattice_constants_A": {"r²SCAN+rVV10": [5.167, 4.942, 5.353], "r²SCAN": [5.183, 4.953, 5.385], "PBEsol": [5.157, 4.936, 5.364], "LDA": [5.113, 4.899, 5.313]}, "what_explains_them_in_r²SCAN+rVV10": {"angles_deg": [97.6, 90.1, 90.0], "volume_per_cation_site_A3": 33.87, "density_g_per_cm3": 8.094, "by_element": {"Ba": {"coordination": 5.8, "bond_A": 2.54, "bader_charge_e": 1.53, "mean_born_charge_e": 2.9, "shift_against_O_pm_per_MV_per_cm": 0.63}, "Hf": {"coordination": 6.6, "bond_A": 2.108, "bader_charge_e": 2.71, "mean_born_charge_e": 5.19, "shift_against_O_pm_per_MV_per_cm": 0.44}, "Zr": {"coordination": 6.5, "bond_A": 2.121, "bader_charge_e": 2.67, "mean_born_charge_e": 5.25, "shift_against_O_pm_per_MV_per_cm": 0.46}, "O": {"coordination": 3.3, "bond_A": 2.115, "bader_charge_e": -1.35, "mean_born_charge_e": -2.61}}, "mean_stress_in_the_plane_GPa": -9.1, "vacancies'_and_guest_anions'_sites": [{"what": "anion vacancy", "bonded_sites": ["Ba", "Hf", "Zr"], "nearest_dopant_A": 2.0}], "effective_polar_frequency_per_cm": 358, "ions'_part_of_the_permittivity_33": {"linear": 11.2, "between fields of ±1 MV/cm": 11.3}}}}, "changes": {"from": "Hf0.5Zr0.5O2 with Ba on 3.12% of the cation sites and compensating vacancies on 1.56% of the O sites, as a (001) film at 0% biaxial strain", "the polar phase's static permittivity normal to the film": {"r²SCAN+rVV10": -0.6, "r²SCAN": -1.0, "PBEsol": -0.7, "LDA": -0.2, "methods_agree_on_the_sign": "too close to tell"}, "the polar phase's e33, in C/m²": {"r²SCAN+rVV10": 0.53, "r²SCAN": 0.6, "PBEsol": 0.52, "LDA": 0.44, "methods_agree_on_the_sign": "yes"}, "the polar phase's d33 with its plane clamped, in pm/V": {"r²SCAN+rVV10": 1.62, "r²SCAN": 1.76, "PBEsol": 1.65, "LDA": 1.45, "methods_agree_on_the_sign": "yes"}, "the monoclinic phase's static permittivity normal to the film, with its long axis (when stress-free) along the film's normal and its twofold axis in the film's plane": {"r²SCAN+rVV10": -0.3, "r²SCAN": -0.4, "PBEsol": -0.4, "LDA": -0.3, "methods_agree_on_the_sign": "yes"}}, "r²SCAN+rVV10_structure_of_the_polar_phase": {"cell_A": [[10.333, 0.0, 0.0], [0.0, 9.883, 0.0], [-0.05, -0.006, 10.317]], "fractional_positions": {"Ba": "0.0074 0.0386 0.0081", "Hf": "0.9795 0.9877 0.5035; 0.0143 0.7582 0.2522; 0.9809 0.4930 0.5015; 0.0168 0.2606 0.7381; 0.7319 0.7577 0.5008; 0.7277 0.2567 0.4979; 0.5178 0.7575 0.7507; 0.5154 0.7579 0.2498; 0.4885 0.4939 0.9980; 0.4817 0.4900 0.4974; 0.5181 0.2573 0.7464; 0.2641 0.9837 0.2543; 0.2321 0.7559 0.0008; 0.2296 0.7585 0.5015; 0.2542 0.2636 0.9864", "Zr": "0.0126 0.7602 0.7546; 0.9850 0.4804 0.9992; 0.0109 0.2639 0.2701; 0.7664 0.9866 0.7469; 0.7635 0.9859 0.2520; 0.7398 0.7624 0.0019; 0.7659 0.4874 0.7508; 0.7642 0.4910 0.2481; 0.7269 0.2565 0.0005; 0.4818 0.9860 0.0002; 0.4812 0.9860 0.5011; 0.5124 0.2575 0.2492; 0.2643 0.9835 0.7527; 0.2664 0.4934 0.7456; 0.2626 0.4922 0.2439; 0.2362 0.2563 0.4959", "O": "0.8671 0.8526 0.8720; 0.8771 0.8467 0.6233; 0.8700 0.8493 0.3797; 0.8737 0.8396 0.1341; 0.9356 0.5802 0.8192; 0.8139 0.5860 0.5673; 0.9338 0.5837 0.3190; 0.8145 0.5779 0.0616; 0.8739 0.3366 0.8746; 0.8778 0.3511 0.6222; 0.8643 0.3530 0.3788; 0.8847 0.3412 0.1266; 0.9379 0.0817 0.7644; 0.8049 0.0789 0.5457; 0.9383 0.0813 0.3054; 0.7882 0.0879 0.0746; 0.6167 0.8946 0.8772; 0.6281 0.8931 0.6253; 0.6161 0.8921 0.3763; 0.6260 0.8951 0.1274; 0.6853 0.6601 0.8144; 0.5635 0.6595 0.5665; 0.6833 0.6595 0.3186; 0.5674 0.6604 0.0703; 0.6189 0.3963 0.8726; 0.6289 0.3948 0.6234; 0.6156 0.3957 0.3746; 0.6300 0.3946 0.1243; 0.6826 0.1591 0.8150; 0.5610 0.1595 0.5682; 0.6807 0.1619 0.3166; 0.5463 0.1657 0.0614; 0.3711 0.8473 0.8767; 0.3782 0.8489 0.6271; 0.3674 0.8476 0.3765; 0.3813 0.8522 0.1258; 0.4359 0.5882 0.8175; 0.3152 0.5871 0.5656; 0.4319 0.5849 0.3133; 0.3160 0.5829 0.0630; 0.3759 0.3554 0.8673; 0.3822 0.3507 0.6204; 0.3651 0.3534 0.3690; 0.3836 0.3561 0.1192; 0.4280 0.0906 0.8202; 0.3107 0.0839 0.5673; 0.4319 0.0847 0.3173; 0.2892 0.0831 0.0665; 0.1278 0.8845 0.8718; 0.1263 0.8965 0.6251; 0.1171 0.8963 0.3794; 0.1398 0.8743 0.1372; 0.1815 0.6539 0.8224; 0.0656 0.6590 0.5716; 0.1838 0.6579 0.3251; 0.0725 0.6401 0.0813; 0.1248 0.3917 0.8739; 0.1309 0.3945 0.6223; 0.1183 0.4014 0.3754; 0.1287 0.3517 0.1184; 0.1765 0.1555 0.8243; 0.0598 0.1692 0.5476; 0.1824 0.1590 0.3116"}}, "notes_on_the_results": {"doubts": ["The methods disagree widely on the polar phase's e33, in C/m²: from -1.21 to -0.75.", "In every method the tetragonal cell has distorted with the cell's own period, and only 52 to 66% of the Hf and Zr that could have eight bonds keep them. That can halve its permittivity."]}, "run_times": ["one phase's search with PET-MAD, and its r²SCAN+rVV10 relaxations in our DFT code, 3 runs (95 atoms): 437 to 1,236 s each on 4 vCPUs (AMD EPYC).", "one phase's search with PET-MAD, and its r²SCAN+rVV10 relaxations in our DFT code, 3 runs (95 atoms): 582 to 2,456 s each on 8 vCPUs (AMD EPYC).", "one phase's r²SCAN+rVV10 relaxations in our DFT code as a clamped film, with starts and steps from PET-MAD, 3 runs (95 atoms): 355 to 872 s each on 8 vCPUs (Intel Xeon).", "r²SCAN+rVV10 relaxations and responses to fields and strains, for 3 phases, in our DFT code (95 atoms): 3,954 s on 16 vCPUs (AMD EPYC).", "the phases relaxed again in r²SCAN, in our DFT code, with steps from PET-MAD (95 atoms): 156 s on 8 vCPUs (AMD EPYC).", "r²SCAN relaxations and responses to fields and strains, for 3 phases, in our DFT code (95 atoms): 7,419 s on 16 vCPUs (Intel Xeon).", "the phases relaxed again in PBEsol, in our DFT code, with steps from PET-MAD (95 atoms): 122 s on 8 vCPUs (AMD EPYC).", "PBEsol relaxations and responses to fields and strains, for 3 phases, in our DFT code (95 atoms): 1,539 s on 16 vCPUs (Intel Xeon).", "the phases relaxed again in LDA, in our DFT code, with steps from PET-MAD (95 atoms): 229 s on 8 vCPUs (Intel Xeon).", "LDA relaxations and responses to fields and strains, for 3 phases, in our DFT code (95 atoms): 1,617 s on 16 vCPUs (AMD EPYC).", "HSE06 single points in our DFT code, with a search for lower electronic states (95 atoms): 29 s on one H100."]}